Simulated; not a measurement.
{"title": "Infrared bands before and after a step. Ge₂H₆(g) → GeH₃* + GeH₃*, at two bonded surface atoms (bare Si and bare Ge) on otherwise H-covered Si(110)", "sort": "dissociative adsorption", "process": "epitaxy on Si from the vapour, or its doping, pretreatment or contamination", "equation": "Ge₂H₆(g) → GeH₃* + GeH₃*", "surface": "H-covered Si(110): unreconstructed. Each dangling bond bears H, except at the reacting site. The site is two bonded surface atoms (Si and Ge), which are bare. What it costs to uncover a site isn't counted. In the equation, * marks a group on the surface.", "molecules": ["digermane"], "series": [{"series": "dissociative adsorption, as the site's atoms change (reaction: Ge₂H₆(g) → GeH₃* + GeH₃*; crystal: Si; face: (110); cover of the other sites: H; site: two bonded surface atoms)", "what_changes": "the site's atoms", "here": "at two bonded surface atoms (bare Si and bare Ge)"}, {"series": "dissociative adsorption, as the face changes (reaction: Ge₂H₆(g) → GeH₃* + GeH₃*; crystal: Si; cover of the other sites: H; site's atoms: Si and Ge)", "what_changes": "the face", "here": "(110), at two bonded surface atoms (bare Si and bare Ge)"}, {"series": "dissociative adsorption, as the reaction changes (crystal: Si; face: (110); cover of the other sites: H; at two bonded surface atoms (bare Si and bare Ge))", "what_changes": "the reaction", "here": "Ge₂H₆(g) → GeH₃* + GeH₃*"}], "method": {"structures": "The slab has 5 atomic layers, and was built at the bulk's r²SCAN+rVV10 lattice constants. Its lowest layer is held, as is the underside's ending of H. The top's reconstruction and cover were chosen, and weren't tested against others. A learned potential (or in a few steps a rule) proposed the step's product, and r²SCAN+rVV10 in our DFT code relaxed it and the surface before the step. Lower forms may exist. The periodic cell is 11.53 by 10.87 Å at 90°, with about 10 Å of vacuum along z. For this record each method relaxed all but the 24 held atoms again, in that same cell, by our quasi-Newton optimiser on VASP's forces, to 0.015 eV/Å unless a doubt says otherwise.", "dft": "Plane-wave PAW DFT in VASP 6.6.1, with a cutoff of 520 eV, a 2×2 mesh of k-points shifted from Γ by 0.5 and 0.5 of a step, Gaussian smearing of 0.02 eV, a dipole correction, and no spin unless a note says so. A value is r²SCAN+rVV10's unless it names another method.", "vibrations": "Each method's force constants are from central differences of its forces, at ±0.03 Å, or ±0.015 Å for an H on C, N, O, F or another H. Only the atoms whose positions are listed move: the added and the reacting groups, some other groups whose bond to H the step stretches, shortens or turns, and some of the atoms that hold them. The others are held in place, and atoms that a translation of the slab relates share their constants.", "bands": "A band gathers nearby modes with one assignment, and gives their summed intensity and their mean wavenumber, weighted by the intensities of r²SCAN+rVV10's modes. Another method's modes, and those with every moving H replaced by D, are matched by overlap, and left out where that is poor. Modes under 300 cm⁻¹ aren't given, nor the slab's own, nor most that are dark because like groups move out of phase. A band's coupling is the kinetic energy that the held neighbours would have as free masses, as a share of its own. It's stated from 4%, where the band is less sure, and the band is left out from 8%, or from 30% for a ligand's own motion. Some that are given still lie among the slab's own phonons, and would mix with them.", "assignments": "Our code makes the assignments, by each bond's share of the potential energy and the bends' kinetic energies. Shares are rough for bends, and for bonds in a ring or a bridge, so a name with a share under half is unsure too. “On” lists a group's bonded neighbours, and a dash says nothing of a bond's order. Symmetric and antisymmetric compare a bridge's bonds to like atoms, and otherwise the like bonds of the atom that is named first. A force constant is the Cartesian one between the bond's two atoms, along the bond, and not a valence one.", "intensities": "An intensity is the usual double-harmonic one, per mole of cells, for only the named directions of the field. The normal one is from the slope of the whole cell's dipole, so it includes the slab's screening, and is that for a field in the vacuum. That slope is found from the forces in fields of ±0.1 V/Å. The in-plane one sums both directions, from PBEsol's Born charges by perturbation theory, with no dipole correction. These are rough on so few k-points, and what their sum misses zero by is taken off the slab's own heavy atoms. ", "anharmonicity": "“With anharmonicity” is an estimate for stretches of H, which takes each bond as a Morse oscillator whose exponent is from DFT's forces at ±0.06 Å, with one exponent for all of a carbon's H. It's rough for hydrogen-bonded groups."}, "known_errors": ["Against 31 measured bands of groups on semiconductors, r²SCAN+rVV10's wavenumbers (with anharmonicity for stretches of H, and otherwise harmonic) are a median 0.6% off, or 12 cm⁻¹, with 12 too high. 30 are within 6%, and the worst is 7% off. Of 23 differences of 20 cm⁻¹ or more between like bands, 23 have the right sign, and their median error is 30%. That passed our marks, which were a median of 2.5%, nine in ten within 6%, four signs in five, and differences to 50%.", "Intensities weren't checked on surfaces. In 21 measured bands of 8 small gases, r²SCAN+rVV10's are a median 18% off, and lie between 0.7 and 1.6 times the measured ones, which are themselves unsure by 10 to 20%.", "The former's intensities of over 10 km/mol changed by a median of under 1% (at most 87%).", "The former's intensities of over 10 km/mol changed by a median 3% (at most 25%).", "Wavenumbers are unscaled, and are for this one structure at rest, with its periodic images moving in phase. Overtones, Fermi resonances, line widths, temperature, other conformers and sites, and coupling to groups that are held are all left out."], "before_the_step": {"moving_atoms": "Si₂H₂", "modes_given": "6 of 12", "bands": [{"assignment": "Si–H stretch of SiH on three Si", "at": "Si8 Si9", "modes": 2, "harmonic_per_cm": {"r²SCAN+rVV10": 2141, "rev-vdW-DF2": 2064, "PBEsol": 2081}, "with_anharmonicity_per_cm": 2060, "harmonic_with_D_per_cm": 1539, "normal_intensity_km_per_mol": {"r²SCAN+rVV10": 21, "rev-vdW-DF2": 20, "PBEsol": 16}, "in_plane_intensity_km_per_mol": {"PBEsol": 160}, "bond_Å": {"r²SCAN+rVV10": 1.496, "rev-vdW-DF2": 1.509, "PBEsol": 1.509}, "force_constant_eV_per_Å2": 15.7}, {"assignment": "bend of SiH on three Si", "at": "Si8 Si9", "modes": 4, "harmonic_per_cm": {"r²SCAN+rVV10": 626, "rev-vdW-DF2": 603, "PBEsol": 589}, "range_per_cm": [617, 636], "harmonic_with_D_per_cm": 468}], "agreement": "rev-vdW-DF2's wavenumbers lie a mean 3.6% below r²SCAN+rVV10's. PBEsol's wavenumbers lie a mean 4.4% below r²SCAN+rVV10's.", "positions_Å": "Si8 3.84 6.80 13.62; Si9 7.69 6.79 13.62; H78 3.85 5.91 14.82; H79 7.68 5.91 14.83"}, "after_the_step": {"moving_atoms": "Ge₃Si₃H₈", "modes_given": "22 of 42", "bands": [{"assignment": "Ge–H stretch of GeH₃ on Ge", "at": "Ge84", "modes": 1, "harmonic_per_cm": {"r²SCAN+rVV10": 2167, "rev-vdW-DF2": 2092, "PBEsol": 2100}, "with_anharmonicity_per_cm": 2090, "harmonic_with_D_per_cm": 1544, "normal_intensity_km_per_mol": {"r²SCAN+rVV10": 0.5, "rev-vdW-DF2": 0.3, "PBEsol": 1.6}, "in_plane_intensity_km_per_mol": {"PBEsol": 220}, "bond_Å": {"r²SCAN+rVV10": 1.524, "rev-vdW-DF2": 1.536, "PBEsol": 1.533}, "force_constant_eV_per_Å2": 16.1}, {"assignment": "two Si–H stretches of SiH on three Si, mixed with one Ge–H stretch of GeH₃", "modes": 3, "harmonic_per_cm": {"r²SCAN+rVV10": 2155, "rev-vdW-DF2": 2082, "PBEsol": 2087}, "range_per_cm": [2154, 2180], "by_field_per_cm": {"normal": 2167, "in_plane": 2155}, "with_anharmonicity_per_cm": 2077, "harmonic_with_D_per_cm": 1543}, {"assignment": "antisymmetric Ge–H stretch of GeH₃ on Ge", "at": "Ge84", "modes": 1, "harmonic_per_cm": {"r²SCAN+rVV10": 2132, "rev-vdW-DF2": 2056, "PBEsol": 2074}, "with_anharmonicity_per_cm": 2054, "harmonic_with_D_per_cm": 1520, "normal_intensity_km_per_mol": {"r²SCAN+rVV10": 0.0, "rev-vdW-DF2": 0.1, "PBEsol": 1.5}, "in_plane_intensity_km_per_mol": {"PBEsol": 180}, "bond_Å": {"r²SCAN+rVV10": 1.532, "rev-vdW-DF2": 1.544, "PBEsol": 1.539}, "force_constant_eV_per_Å2": 15.5}, {"assignment": "antisymmetric Ge–H stretch of GeH₃ on Si", "at": "Ge83", "modes": 1, "harmonic_per_cm": {"r²SCAN+rVV10": 2125, "rev-vdW-DF2": 2049, "PBEsol": 2067}, "with_anharmonicity_per_cm": 2047, "harmonic_with_D_per_cm": 1515, "normal_intensity_km_per_mol": {"r²SCAN+rVV10": 0.5, "rev-vdW-DF2": 0.5, "PBEsol": 4.0}, "in_plane_intensity_km_per_mol": {"PBEsol": 120}, "bond_Å": {"r²SCAN+rVV10": 1.533, "rev-vdW-DF2": 1.545, "PBEsol": 1.54}, "force_constant_eV_per_Å2": 15.4}, {"assignment": "symmetric Ge–H stretch of GeH₃ on Ge", "at": "Ge84", "share_percent": 76, "mixed_with": "symmetric Ge–H stretch of GeH₃ on Si (24%)", "modes": 1, "harmonic_per_cm": {"r²SCAN+rVV10": 2115, "rev-vdW-DF2": 2034, "PBEsol": 2052}, "with_anharmonicity_per_cm": 2037, "harmonic_with_D_per_cm": 1500, "normal_intensity_km_per_mol": {"r²SCAN+rVV10": 63, "rev-vdW-DF2": 62, "PBEsol": 42}, "in_plane_intensity_km_per_mol": {"PBEsol": 1.6}, "bond_Å": {"r²SCAN+rVV10": 1.531, "rev-vdW-DF2": 1.544, "PBEsol": 1.539}, "force_constant_eV_per_Å2": 15.6}, {"assignment": "symmetric Ge–H stretch of GeH₃ on Si", "at": "Ge83", "share_percent": 76, "mixed_with": "symmetric Ge–H stretch of GeH₃ on Ge (24%)", "modes": 1, "harmonic_per_cm": {"r²SCAN+rVV10": 2109, "rev-vdW-DF2": 2029, "PBEsol": 2047}, "with_anharmonicity_per_cm": 2031, "harmonic_with_D_per_cm": 1497, "normal_intensity_km_per_mol": {"r²SCAN+rVV10": 5.0, "rev-vdW-DF2": 2.8, "PBEsol": 9.9}, "in_plane_intensity_km_per_mol": {"PBEsol": 26}, "bond_Å": {"r²SCAN+rVV10": 1.533, "rev-vdW-DF2": 1.545, "PBEsol": 1.54}, "force_constant_eV_per_Å2": 15.4}, {"assignment": "antisymmetric deformation of GeH₃ on Si", "at": "Ge83", "share_percent": 66, "mixed_with": "antisymmetric deformation of GeH₃ on Ge (33%)", "modes": 2, "harmonic_per_cm": {"r²SCAN+rVV10": 887, "rev-vdW-DF2": 854, "PBEsol": 838}, "range_per_cm": [875, 888], "harmonic_with_D_per_cm": 630}, {"assignment": "antisymmetric deformation of GeH₃ on Ge", "at": "Ge84", "share_percent": 66, "mixed_with": "antisymmetric deformation of GeH₃ on Si (33%)", "modes": 2, "harmonic_per_cm": {"r²SCAN+rVV10": 869, "rev-vdW-DF2": 838, "PBEsol": 829}, "range_per_cm": [868, 885], "harmonic_with_D_per_cm": 618, "normal_intensity_km_per_mol": {"r²SCAN+rVV10": 0.6, "rev-vdW-DF2": 0.5, "PBEsol": 0.2}}, {"assignment": "umbrella of GeH₃ on Si", "at": "Ge83", "share_percent": 68, "mixed_with": "umbrella of GeH₃ on Ge (31%)", "modes": 1, "harmonic_per_cm": {"r²SCAN+rVV10": 792, "rev-vdW-DF2": 763, "PBEsol": 746}, "harmonic_with_D_per_cm": 568}, {"assignment": "umbrella of GeH₃ on Ge", "at": "Ge84", "share_percent": 68, "mixed_with": "umbrella of GeH₃ on Si (31%)", "modes": 1, "harmonic_per_cm": {"r²SCAN+rVV10": 768, "rev-vdW-DF2": 740, "PBEsol": 725}, "harmonic_with_D_per_cm": 551}, {"assignment": "bend of SiH on three Si", "at": "Si8 Si9", "modes": 2, "harmonic_per_cm": {"r²SCAN+rVV10": 654, "rev-vdW-DF2": 632, "PBEsol": 608}, "range_per_cm": [654, 659], "harmonic_with_D_per_cm": 480, "normal_intensity_km_per_mol": {"r²SCAN+rVV10": 0.1, "rev-vdW-DF2": 0.1, "PBEsol": 0.0}}, {"assignment": "bend of SiH on three Si", "at": "Si8 Si9", "modes": 2, "harmonic_per_cm": {"r²SCAN+rVV10": 613, "rev-vdW-DF2": 590, "PBEsol": 577}, "range_per_cm": [607, 613], "harmonic_with_D_per_cm": 462, "normal_intensity_km_per_mol": {"r²SCAN+rVV10": 1.1, "rev-vdW-DF2": 1.0, "PBEsol": 0.8}}, {"assignment": "rock of GeH₃ on Si", "at": "Ge83", "share_percent": 72, "mixed_with": "motion of the slab's own bonds (17%)", "modes": 2, "harmonic_per_cm": {"r²SCAN+rVV10": 487, "rev-vdW-DF2": 468, "PBEsol": 459}, "range_per_cm": [481, 489], "normal_intensity_km_per_mol": {"r²SCAN+rVV10": 1.5, "rev-vdW-DF2": 1.5, "PBEsol": 1.3}}, {"assignment": "rock of GeH₃ on Ge", "at": "Ge84", "modes": 2, "harmonic_per_cm": {"r²SCAN+rVV10": 465, "rev-vdW-DF2": 446, "PBEsol": 439}, "range_per_cm": [462, 473], "harmonic_with_D_per_cm": 339, "normal_intensity_km_per_mol": {"r²SCAN+rVV10": 0.8, "rev-vdW-DF2": 0.8, "PBEsol": 0.7}, "in_plane_intensity_km_per_mol": {"PBEsol": 0.4}}], "strongest_left_out_for_their_coupling": ["Si–Ge stretch of GeH₃ on Si"], "positions_Å": "Ge2 3.85 1.35 13.67; Si5 5.78 2.74 13.66; Si8 3.82 6.83 13.64; Si9 7.73 6.80 13.59; H78 3.75 5.95 14.84; H79 7.83 5.93 14.80; Ge83 5.74 3.77 15.82; Ge84 3.91 0.30 15.87; H85 5.26 0.62 16.52; H86 2.80 0.93 16.72; H87 3.72 -1.21 15.87; H88 5.90 5.29 15.84; H89 4.39 3.44 16.48; H90 6.85 3.16 16.68"}, "difference_spectrum": {"about": "r²SCAN+rVV10's harmonic spectrum of the moving groups alone, after the step less before, for a field along the normal, with Gaussian lines 20 cm⁻¹ wide at half height. These are its largest peaks above 950 cm⁻¹ that come from the bands given, each as the km/mol of one line of the same height. A band that only shifts makes a loss beside a gain, though one of the two can be too low or too weak to be listed. Gases aren't included. Nor are any groups that were held, whose intensities can change by as much or more, as an adsorbate screens or turns them.", "peaks": [{"per_cm": 2179, "mostly": "two Si–H stretches of SiH on three Si, mixed with one Ge–H stretch of GeH₃"}, {"per_cm": 2140, "loss": 18, "mostly": "Si–H stretch of SiH on three Si"}, {"per_cm": 2115, "gain": 67, "mostly": "symmetric Ge–H stretch of GeH₃ on Ge"}], "held_groups": "By PBEsol's forces in fields of ±0.1 V/Å, and with each bond as a local mode, the held bonds' stretches' summed normal intensity goes from 57 to 39 km/mol for 8 Si–H."}, "run_times": ["r²SCAN+rVV10 relaxation in VASP, after a rough warm-up in PBEsol, 2 runs (82 to 90 atoms): 364 to 937 s each on 32 vCPUs (AMD EPYC).", "r²SCAN+rVV10 force constants and dipole derivatives by finite differences in VASP, after a rough warm-up in PBEsol, 5 runs (82 to 90 atoms): 2,826 to 9,657 s each on 32 vCPUs (AMD EPYC, Intel Xeon).", "r²SCAN+rVV10 forces in two fields along the normal in VASP, after a rough warm-up in PBEsol, 2 runs (82 to 90 atoms): 475 to 683 s each on 32 vCPUs (AMD EPYC).", "rev-vdW-DF2 relaxation in VASP, after a rough warm-up in PBEsol, 2 runs (82 to 90 atoms): 691 to 907 s each on 16 vCPUs (AMD EPYC).", "rev-vdW-DF2 force constants and dipole derivatives by finite differences in VASP, after a rough warm-up in PBEsol, 3 runs (82 to 90 atoms): 4,828 to 14,516 s each on 16 vCPUs (AMD EPYC, Intel Xeon).", "rev-vdW-DF2 forces in two fields along the normal in VASP, after a rough warm-up in PBEsol, 2 runs (82 to 90 atoms): 429 to 863 s each on 16 vCPUs (AMD EPYC).", "PBEsol relaxation in VASP, after a rough warm-up in PBEsol, 2 runs (82 to 90 atoms): 365 to 599 s each on 16 vCPUs (AMD EPYC).", "PBEsol force constants and dipole derivatives by finite differences in VASP, after a rough warm-up in PBEsol, 3 runs (82 to 90 atoms): 1,937 to 5,403 s each on 16 vCPUs (AMD EPYC).", "PBEsol Born charges by perturbation theory in VASP, after a rough warm-up in PBEsol, 2 runs (82 to 90 atoms): 1,117 to 4,737 s each on 16 vCPUs (AMD EPYC, Intel Xeon).", "PBEsol forces in two fields along the normal in VASP, after a rough warm-up in PBEsol, 2 runs (82 to 90 atoms): 232 to 453 s each on 16 vCPUs (AMD EPYC)."]}